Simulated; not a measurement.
{"formula": "Sr5Mo2N7", "space_group": "P-1", "property": "point defect", "of": {"defect": "S on N's site", "site": ["N", "2i", 0.4672, 0.3465, 0.4223]}, "method": {"name": "HSE06 supercell at one k-point, with the atoms held where r²SCAN left them after a search in PBEsol, and corrected for its size", "program": "VASP 6.6.1, with our DFT code for the band gap and the permittivities, and pydefect 0.10.1 for the correction"}, "notes": ["Charges from +1 to −1 were calculated, in a supercell of 56 atoms whose images lie 9.9 Å apart. There, at one mean-value k-point, away from Γ, VASP relaxed eleven defect structures with PBEsol, and then, with r²SCAN, the best at each charge that the defect held. A relaxation stops, often at its first step in the second functional, once it is predicted to gain under 4 meV more in the first or 8 meV in the second, and that gain is counted. One that runs out of steps may have up to 50 meV left. The size correction (after Kumagai and Oba) uses a static permittivity of 12.0 to 18.0 by axis. Of three sites it is on the one that is lowest at a charge of +1, by 0.48 and 0.60 eV in PBEsol. Its other charges were started only there, and on another site its levels may differ. Of the seven sites that N has, only three were calculated.", "Only the nearest neighbours are listed, so longer bonds may be left out.", "The remaining notes are on the crystal's structure and ground state.", "The gap in r²SCAN is typically 20 to 30% too narrow, by our tests."], "caution": "Some of these results are doubtful; see the notes after them.", "structure": {"cell": {"a": 6.453, "b": 9.26, "c": 9.316, "alpha": 64.71, "beta": 83.38, "gamma": 89.38}, "sites": [["Sr", "2i", 0.0959, 0.2087, 0.4241], ["Sr", "2i", 0.2057, 0.4158, 0.6483], ["Sr", "2i", 0.237, 0.0115, 0.0595], ["Sr", "2i", 0.3473, 0.5904, 0.1746], ["Sr", "2i", 0.3972, 0.845, 0.7383], ["Mo", "2i", 0.0783, 0.3563, 0.0252], ["Mo", "2i", 0.3802, 0.785, 0.4134], ["N", "2i", 0.0318, 0.5518, 0.8234], ["N", "2i", 0.0892, 0.8082, 0.9645], ["N", "2i", 0.15, 0.6729, 0.3989], ["N", "2i", 0.2694, 0.9491, 0.4584], ["N", "2i", 0.3476, 0.2991, 0.0514], ["N", "2i", 0.451, 0.1359, 0.783], ["N", "2i", 0.4672, 0.3465, 0.4223]], "relaxed_in": "r²SCAN", "starting_structure": "a measured one from the Crystallography Open Database"}, "values": {"host_band_gap_eV": 2.09, "stable_charges": [1, 0], "further_charges_may_be_stable": true, "transition_levels": [{"charges": "+1/0", "above_valence_band_eV": 1.5, "below_conduction_band_eV": 0.59}]}, "ground_state": {"method": "r²SCAN", "program": "our DFT code", "energy_above_hull_meV_per_atom": 0, "magnetic_order": "none"}, "notes_on_the_results": {"notes": ["VASP then ran HSE06 on three of the defect's structures and on the perfect cell, with the atoms held. Those are the states that were stable in r²SCAN or might become so, and the hybrid hasn't tested any other charge. The valence-band top is the perfect cell's highest level, moved by r²SCAN's step from its k-point to the true top, and the gap of 2.1 eV is HSE06's by our DFT code.", "As the Fermi level rises through the gap, the defect's charge goes from +1 to 0. (+1/0) lies 1.50 eV above the valence-band top and 0.59 eV below the conduction-band bottom. No negative state was found to be stable in the gap (but no starting structure put a second electron into the first one's distortion).", "Counting from the valence-band top, the study from r²SCAN's energies, in the same gap, has (+1/0) at 1.27 eV. That study's energy at a charge of 0 isn't plain r²SCAN's, whose self-interaction tends to spread a carrier. The trapped electron's energy is taken from its orbital, as calculated in the same structure without that carrier.", "At a charge of +1, it has 1 Mo at 2.30 Å and 1 Sr at 2.76 Å, where N had 1 Mo at 1.88 Å and 1 Sr at 2.64 Å. At a charge of 0, with one unpaired electron and 73% of the atoms' spin on one Mo, it has 1 Mo at 2.34 Å and 2 Sr at 2.74 to 2.83 Å, where N had 1 Mo at 1.88 Å and 2 Sr at 2.64 to 2.72 Å.", "With self-interaction taken out, the study in r²SCAN traps an electron 0.82 eV from the conduction-band bottom, at a charge of 0. Methods can differ by half an eV or more on such a carrier, even on one structure.", "At a charge of −1 the extra electrons spread widely from each of the search's usual starting structures that settled in PBEsol, whose conduction band lies too low. So three distorted starting structures were relaxed again at a k-point where that band lies 0.17 eV higher. The lowest structure that kept those electrons localised gave no such state back at the usual k-point, with its atoms held. A DX centre isn't ruled out."], "on_the_method": {"known_error": "Twenty donors' levels were 0.13 eV from measured ones on average, but the eight deeper than 0.1 eV were 0.3 off and the worst 1.2."}}, "run_times": {"this_property": ["Our DFT code, r²SCAN single point (28 atoms, 24 k-points): 8 s on 16 vCPUs (AMD EPYC).", "Our DFT code, HSE06 single point with band energies (28 atoms, 36 k-points, bands at 2 k-points): 4.9 min on 32 vCPUs (AMD EPYC).", "Our DFT code, r²SCAN single point with band energies (28 atoms, 48 k-points, bands at 4 k-points): 15 s on 16 vCPUs (AMD EPYC).", "Our DFT code, r²SCAN DFPT Γ-point phonons, permittivity and Born charges with their ground state (28 atoms, 48 k-points, further k-points of its own for the field's response): 3.7 min on 16 vCPUs (AMD EPYC).", "pydefect, finite-size charge corrections, 22 runs: 2 to 3 s each on 4 vCPUs (AMD EPYC), summing to 52 s.", "Its runs, timed or not, include those on the perfect crystal, and the semilocal search for the defect's structures."]}}